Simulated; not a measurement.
{"property": "hyperfine couplings of a paramagnetic defect, as ESR and ENDOR would see them", "host": "rutile SnO₂", "formula": "SnO2", "defect": "Zn on a site of Sn next to a vacancy of O", "symbol": "Zn_Sn–v_O", "charge": 1, "spin_S": "1/2", "method": "Every coupling is calculated by DFT, and not measured, in the plane-wave PAW program VASP 6.6.1 (a patched build), with the tensors as in Szász, Hornos, Marsman and Gali (Phys. Rev. B 88, 075202). Each is under its method's name: the screened hybrid HSE06; DD-PBE0, an unscreened hybrid with a share of 1/ε∞ = 0.243 of exact exchange (with ε∞ from r²SCAN in our DFT code); the meta-GGA r²SCAN; or the GGA PBEsol. With less exact exchange a trapped carrier tends to spread further. The cell has 120 sites, on r²SCAN's lattice from our DFT code, with the Γ point alone, a cutoff of 400 eV and the PAW files O, Sn_d_GW and Zn_GW. The starting structure and the spin came from an earlier search over sites, shapes and spins, in r²SCAN and HSE06 in our DFT code. HSE06 relaxed it at that spin, aiming at forces under 0.05 eV/Å. Each method was then made self-consistent at that one structure and spin, from HSE06's orbitals. The contact term includes VASP's perturbative term for the core's polarisation at O, which VASP finds with a GGA's potential in every method. It leaves out the frozen core's polarisation at Sn and Zn. The calculation is scalar-relativistic, with no spin–orbit coupling, and so has no g shift and no orbital term. It has no vibrations either. Nuclear spins, moments and abundances are from EasySpin's table, after Stone (IAEA INDC(NDS)-0658 and 0650). For Zn the quadrupole moment is from Stone's later table (INDC(NDS)-0833).", "lab_check": "For nuclei other than transition-metal guests' own, the method passed its check against 73 measured couplings of 45 centres: HSE06's median error in a coupling's size was 7%, with 65 within 30%. DD-PBE0's was 7%, r²SCAN's 10% and PBEsol's 19%. HSE06's median error in 16 measured quadrupole couplings' sizes was 8%, and 58 of 71 centres had the point group of their source's model. Signs weren't checked, and many of the measured values were read from abstracts or from others' tables. Another 8 measured centres have no finished calculation.", "known_error": "In tests in HSE06 on a few centres, the largest coupling of the atom with the most spin changed by up to 7% in a cell twice as large (5 centres, in SiC, AlN, Si₃N₄ and HfO₂), by up to 3% with a higher cutoff and finer grids (9 centres), and by under 1% when relaxed further (10). In the first two of those tests, weaker couplings changed by up to 11% and 6%. All of those were at the Γ point. For five more centres in smaller cells of InGaZnO₄, In₂O₃ and ZnO, three of them at a mean-value point, the higher cutoff and finer grids changed none by over 4%. In narrower gaps the spin reaches further, and the errors are larger: for Se⁺ in Si, in PBEsol, 512 sites on a mesh changed the nearest Si's coupling by about 20%, and a weaker one by over a factor of two. Each PAW file was tested on a few small radicals or free ions, against all-electron X2C in PySCF in the same functional, with the coupling's operator by our own code. Each isotope below has VASP's error in a for the worst test with s-like spin, and for the worst with pure p or d spin, whose a comes from polarisation alone, where there was such a test. Those errors are percentages of the all-electron HSE06 value, and a positive one lies on the side away from zero. With p or d spin, much of r²SCAN's and PBEsol's difference from HSE06 in a is this error in the core's treatment, so b and the atoms' spins compare the functionals more fairly. The field gradients weren't tested in that way. Quadrupole couplings of B, Zn, Ga, Ge and In may be somewhat off. Searching 61 defects again, with three times the random moves, found a lower state at 7 of their 183 stable charges (4%).", "definitions": "Couplings are for H = S·A·I, with the state's whole spin S, and include the sign of the isotope's magnetic moment. The isotropic part a is the contact term. The axial part b is half of the dipolar principal value of largest size, so an axial tensor has a + 2b along its axis and a − b across it. At g = 2, 28.0 MHz splits a line by 1 mT. Vzz is the electric field gradient's principal value of largest size, and η is |Vxx − Vyy|/|Vzz|. In the methods other than HSE06, b and Vzz are from the principal values whose axes lie nearest to HSE06's. An atom's spin is the net spin, in electrons, of all the space that is nearer to it than to any other atom, so a vacancy's is shared among its neighbours. The parts by angular momentum are those within its PAW sphere, which misses much of a diffuse orbital and can take in some of a neighbour's. Places are in Å from the defect's middle. They and the axes are in the Cartesian frame of the primitive cell below. A small v is a vacancy.", "structure_in_HSE06": {"in_words": "One Zn lies 0.39 Å from a 6-fold site of Sn, with 5 O at 1.93 to 2.30 Å. A 3-fold site of O is empty, 2.37 Å from the Zn.", "atoms_as_element_x_y_z_spin": ["Zn 0.60 -0.59 0.83 0.00", "O 1.31 -1.31 2.48 0.00", "O 1.24 -1.24 -0.90 0.00", "O 1.70 1.15 0.76 0.02", "O -1.13 -1.73 0.76 0.02", "O -0.61 0.61 2.37 0.92", "Sn 0.49 -0.49 -2.56 0.00", "Sn -2.24 2.24 -0.82 0.00", "O -2.89 1.09 -2.36 0.00", "O -1.10 2.91 -2.36 0.00", "O 1.70 1.14 -2.41 0.00", "O -2.92 1.11 0.74 0.00", "O -1.12 -1.72 -2.42 0.00", "O -1.12 2.94 0.74 0.00"]}, "spin_on_all_atoms_by_element": {"HSE06": {"O": 1.02, "Sn": -0.01, "Zn": 0.0}, "DD-PBE0": {"O": 1.02, "Sn": -0.01, "Zn": 0.0}, "r²SCAN": {"O": 1.02, "Sn": -0.02, "Zn": -0.01}, "PBEsol": {"O": 1.03, "Sn": -0.03, "Zn": -0.01}}, "isotopes": {"⁶⁷Zn": {"I": "5/2", "γ/2π_MHz/T": 2.669, "Q_barn": 0.122, "natural_abundance_percent": 4.1, "tests_on_radicals": {"with s-like spin": {"all_electron_a_in_HSE06_MHz": 577, "VASP's_error_percent": {"HSE06": -2, "r²SCAN": -1, "PBEsol": 0}}, "VASP's_error_in_b_in_HSE06_percent": 3}}, "¹⁷O": {"I": "5/2", "γ/2π_MHz/T": -5.774, "Q_barn": -0.0256, "natural_abundance_percent": 0.038, "tests_on_radicals": {"with s-like spin": {"all_electron_a_in_HSE06_MHz": -275, "VASP's_error_percent": {"HSE06": 3, "r²SCAN": 15, "PBEsol": 6}}, "with pure p spin": {"all_electron_a_in_HSE06_MHz": -58.8, "VASP's_error_percent": {"HSE06": 5, "r²SCAN": 69, "PBEsol": 19}}, "VASP's_error_in_b_in_HSE06_percent": 2}}, "¹¹⁹Sn": {"I": "1/2", "γ/2π_MHz/T": -15.966, "natural_abundance_percent": 8.59, "tests_on_radicals": {"with s-like spin": {"all_electron_a_in_HSE06_MHz": -4108, "VASP's_error_percent": {"HSE06": -2, "r²SCAN": -3, "PBEsol": 4}}, "with pure p spin": {"all_electron_a_in_HSE06_MHz": -1134, "VASP's_error_percent": {"HSE06": -9, "r²SCAN": -22, "PBEsol": 8}}, "VASP's_error_in_b_in_HSE06_percent": 0}}}, "about_the_shells": "No symmetry was imposed on the runs. The approximate point group has those of the crystal's operations that keep the nearby atoms within 0.07 Å (0.2 Å in a flexible network, if its bonds match), and the main spins and their couplings within 15%, in HSE06 or on a mesh if one was run. Spins and tensors are averaged over it, since the supercell and its k-point often have less symmetry than the defect. Where they split like nuclei by more than that, the group found is too low. A shell is the nuclei of one element that lie about as far from the defect's middle and whose principal values match within about 5% of the largest, by symmetry or by chance. Its values are their mean, and its place, neighbours and axis are those of one of them. Only the defect's own atoms, those with the most spin and the most strongly coupled are given, and none that lies nearly as close to the defect's image in the next cell. The values are for one frozen structure, whose spin can be gathered on fewer atoms than ESR finds. A real centre that hops or tunnels between like distortions shows their average, and one on another of the host's sites may differ.", "approximate_point_group": "Cs", "shells": [{"nucleus": "⁶⁷Zn", "count": 1, "role": "the defect's own", "place_Å": "0.60 -0.59 0.83", "from_the_nearest_atom_with_the_most_spin_Å": 2.3, "neighbours": "4 O at 1.93 to 2.07 Å", "spin_on_each_atom": {"HSE06": -0.004, "DD-PBE0": -0.004, "r²SCAN": -0.005, "PBEsol": -0.005}, "spin_in_its_sphere_in_HSE06": {"s": -0.001, "p": -0.002}, "isotropic_a_MHz": {"HSE06": -4.54, "DD-PBE0": -4.52, "r²SCAN": -5.31, "PBEsol": -6.74}, "axial_b_MHz": {"HSE06": 0.21, "DD-PBE0": 0.21, "r²SCAN": 0.21, "PBEsol": 0.14}, "principal_values_in_HSE06_MHz": [-4.92, -4.59, -4.11], "axis_of_b_in_HSE06": "-0.22 0.22 0.95", "quadrupole_coupling_eQVzz/h_MHz": {"HSE06": 21.7, "DD-PBE0": 21.7, "r²SCAN": 21.2, "PBEsol": 20.0}, "η_in_HSE06": 0.34}, {"nucleus": "¹⁷O", "count": 1, "role": "the one with the most spin in HSE06", "place_Å": "-0.61 0.61 2.37", "neighbours": "2 Sn at 2.15 to 2.17 Å and 1 Zn at 2.30 Å", "spin_on_each_atom": {"HSE06": 0.922, "DD-PBE0": 0.921, "r²SCAN": 0.813, "PBEsol": 0.551}, "spin_in_its_sphere_in_HSE06": {"s": 0.013, "p": 0.729}, "isotropic_a_MHz": {"HSE06": -51.4, "DD-PBE0": -51.1, "r²SCAN": -96.9, "PBEsol": -20.2}, "core's_part_of_a_in_HSE06_MHz": 115, "axial_b_MHz": {"HSE06": -134, "DD-PBE0": -134, "r²SCAN": -120, "PBEsol": -78.3}, "principal_values_in_HSE06_MHz": [-319, 83.2, 81.3], "axis_of_b_in_HSE06": "0.71 0.71 0.00", "quadrupole_coupling_eQVzz/h_MHz": {"HSE06": -13.9, "DD-PBE0": -13.9, "r²SCAN": -11.6, "PBEsol": -5.1}, "η_in_HSE06": 0.38}, {"nucleus": "¹¹⁹Sn", "count": 1, "place_Å": "-2.12 2.13 2.37", "from_the_nearest_atom_with_the_most_spin_Å": 2.15, "neighbours": "6 O at 2.02 to 2.15 Å", "spin_on_each_atom": {"HSE06": -0.006, "DD-PBE0": -0.006, "r²SCAN": -0.007, "PBEsol": -0.005}, "spin_in_its_sphere_in_HSE06": {"s": -0.004, "p": -0.007, "d": -0.002, "f": 0.001}, "isotropic_a_MHz": {"HSE06": 145, "DD-PBE0": 144, "r²SCAN": 154, "PBEsol": 167}, "axial_b_MHz": {"HSE06": 5.63, "DD-PBE0": 5.56, "r²SCAN": 5.43, "PBEsol": 3.7}, "principal_values_in_HSE06_MHz": [156, 140, 138], "axis_of_b_in_HSE06": "0.71 -0.71 0.01"}, {"nucleus": "¹¹⁹Sn", "count": 1, "place_Å": "0.41 -0.40 4.00", "from_the_nearest_atom_with_the_most_spin_Å": 2.17, "neighbours": "6 O at 1.99 to 2.17 Å", "spin_on_each_atom": {"HSE06": -0.006, "DD-PBE0": -0.006, "r²SCAN": -0.007, "PBEsol": -0.006}, "spin_in_its_sphere_in_HSE06": {"s": -0.003, "p": -0.007, "d": -0.003, "f": 0.001}, "isotropic_a_MHz": {"HSE06": 126, "DD-PBE0": 126, "r²SCAN": 135, "PBEsol": 166}, "axial_b_MHz": {"HSE06": 6.41, "DD-PBE0": 6.35, "r²SCAN": 6.29, "PBEsol": 4.51}, "principal_values_in_HSE06_MHz": [139, 122, 117], "axis_of_b_in_HSE06": "0.56 -0.56 0.62"}, {"nucleus": "¹¹⁹Sn", "count": 2, "place_Å": "2.67 2.03 -0.80", "from_the_nearest_atom_with_the_most_spin_Å": 4.77, "neighbours": "6 O at 2.04 to 2.08 Å", "spin_on_each_atom": {"HSE06": 0.0, "DD-PBE0": 0.0, "r²SCAN": 0.0, "PBEsol": 0.0}, "isotropic_a_MHz": {"HSE06": 13.1, "DD-PBE0": 12.8, "r²SCAN": 26.9, "PBEsol": 27.5}, "axial_b_MHz": {"HSE06": -1.17, "DD-PBE0": -1.19, "r²SCAN": -1.24, "PBEsol": -0.77}, "principal_values_in_HSE06_MHz": [14.3, 14.2, 10.7], "axis_of_b_in_HSE06": "-0.51 -0.49 0.71"}, {"nucleus": "¹¹⁹Sn", "count": 1, "place_Å": "2.72 -2.74 2.39", "from_the_nearest_atom_with_the_most_spin_Å": 4.72, "neighbours": "6 O at 2.01 to 2.08 Å", "spin_on_each_atom": {"HSE06": 0.0, "DD-PBE0": 0.0, "r²SCAN": -0.001, "PBEsol": -0.001}, "isotropic_a_MHz": {"HSE06": 12.8, "DD-PBE0": 12.8, "r²SCAN": 18.9, "PBEsol": 28.2}, "axial_b_MHz": {"HSE06": 0.31, "DD-PBE0": 0.31, "r²SCAN": 0.37, "PBEsol": 0.35}, "principal_values_in_HSE06_MHz": [13.4, 12.5, 12.5], "axis_of_b_in_HSE06": "-0.71 0.71 0.03"}, {"nucleus": "¹¹⁹Sn", "count": 2, "place_Å": "-2.05 -2.70 5.56", "from_the_nearest_atom_with_the_most_spin_Å": 4.82, "neighbours": "6 O at 2.06 to 2.08 Å", "spin_on_each_atom": {"HSE06": 0.0, "DD-PBE0": 0.0, "r²SCAN": 0.0, "PBEsol": 0.0}, "isotropic_a_MHz": {"HSE06": 11.9, "DD-PBE0": 11.8, "r²SCAN": 21.0, "PBEsol": 23.1}, "axial_b_MHz": {"HSE06": -0.8, "DD-PBE0": -0.81, "r²SCAN": -0.67, "PBEsol": -0.25}, "principal_values_in_HSE06_MHz": [12.8, 12.7, 10.3], "axis_of_b_in_HSE06": "-0.47 -0.55 0.69"}, {"nucleus": "¹¹⁹Sn", "count": 1, "place_Å": "-2.24 2.24 -0.82", "from_the_nearest_atom_with_the_most_spin_Å": 3.93, "neighbours": "5 O at 1.95 to 2.04 Å", "spin_on_each_atom": {"HSE06": 0.0, "DD-PBE0": 0.0, "r²SCAN": 0.0, "PBEsol": 0.0}, "isotropic_a_MHz": {"HSE06": 10.7, "DD-PBE0": 10.6, "r²SCAN": 14.1, "PBEsol": 14.3}, "axial_b_MHz": {"HSE06": -0.29, "DD-PBE0": -0.29, "r²SCAN": -0.25, "PBEsol": -0.15}, "principal_values_in_HSE06_MHz": [11.2, 10.8, 10.1], "axis_of_b_in_HSE06": "0.45 -0.45 0.78"}], "agreement_between_methods": {"about": "Each is against HSE06. The overlap is 1 − Σ|s − s′|/Σ(|s| + |s′|) over all atoms, and is 1 where their spins are the same. The counts and the mean are over the shells above that have a principal value of 5 MHz or more in HSE06, and the mean is of the changes' sizes, in the principal value whose axis lies nearest to that of HSE06's largest. DD-PBE0 has nearly HSE06's share of exact exchange in this host, so their agreement is little test.", "DD-PBE0": {"overlap_of_the_atoms'_spins": 1.0, "shells_with_the_same_sign_of_a": "7 of 7", "same_strongest_shell": true, "mean_change_in_the_largest_principal_value_percent": 1}, "r²SCAN": {"overlap_of_the_atoms'_spins": 0.89, "shells_with_the_same_sign_of_a": "7 of 7", "same_strongest_shell": true, "mean_change_in_the_largest_principal_value_percent": 37}, "PBEsol": {"overlap_of_the_atoms'_spins": 0.64, "shells_with_the_same_sign_of_a": "7 of 7", "same_strongest_shell": true, "mean_change_in_the_largest_principal_value_percent": 58}}, "host_crystal": {"space_group": "P4_2/mnm", "primitive_cell_Å": ["0.0000 0.0000 3.2007", "4.7596 0.0000 0.0000", "0.0000 4.7596 0.0000"], "supercell_matrix": [[-2, 2, -1], [2, -1, -2], [-2, -2, 1]], "nearest_image_Å": 12.4}, "run_times": ["a rough start in PBEsol or PBEsol+U, an HSE06 relaxation, and the couplings in HSE06 and then in the three other methods, in VASP (119 atoms): 5,619 s on 16 vCPUs (AMD EPYC)."]}